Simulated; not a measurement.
{"formula": "ErCl3", "space_group": "C2/m", "property": "electric field gradients and quadrupole couplings", "method": {"name": "r²SCAN+rVV10", "program": "our DFT code", "known_error": "In our tests on 74 crystals, 83 quadrupole couplings of various elements lay typically 10% from the measured ones, and within 25% four times in five, though small ones can be far off."}, "notes": ["The gradients are for atoms at rest. Vzz is the tensor's principal value of largest size. A coupling is the size of eQVzz/h, for the isotope's tabulated quadrupole moment Q (Stone, IAEA, INDC(NDS)-0833, 2021). A site's number counts its element's sites in the structure's order.", "Any hyperfine field from the 4f moments of Er is left out.", "The remaining notes are on the crystal's structure and ground state.", "A real form can lie above another if it is made at high pressure or temperature. DFT can also misrank two forms, as r²SCAN puts rutile above anatase, and hcp Co above bcc.", "Er is calculated as trivalent, with its 4f electrons held in the core, so their moment and levels are left out. Its PAW file is pslibrary's, regenerated with an added f projector that was set by agreement with VASP.", "The gap in r²SCAN+rVV10 is usually too narrow, but the 4f levels that are left out, above all Pr's and Tb's, can really lie inside a wide gap, and make the real one narrower still."], "structure": {"cell": {"a": 6.743, "b": 11.64, "c": 6.32, "beta": 110.66}, "sites": [["Er", "4g", 0, 0.1663, 0], ["Cl", "4i", 0.2205, 0, 0.2508], ["Cl", "8j", 0.2414, 0.1779, 0.7561]], "relaxed_in": "r²SCAN+rVV10", "starting_structure": "a measured one from the Crystallography Open Database"}, "values": {"sites": {"Er": {"Vzz_1e21_V_per_m2": null}, "Cl1": {"Vzz_1e21_V_per_m2": -4.04, "asymmetry": 0.44, "Vzz_axis": "at 88° to its shortest bond (to Er)", "isotope": "35Cl", "quadrupole_coupling_size_MHz": 7.99, "highest_NQR_line_MHz": 4.12}, "Cl2": {"Vzz_1e21_V_per_m2": -3.96, "asymmetry": 0.47, "Vzz_axis": "at 88° to its shortest bond (to Er)", "isotope": "35Cl", "quadrupole_coupling_size_MHz": 7.82, "highest_NQR_line_MHz": 4.05}}}, "ground_state": {"method": "r²SCAN+rVV10", "program": "our DFT code", "energy_above_hull_meV_per_atom": 12, "magnetic_order_without_4f_moments": "none"}, "notes_on_the_results": {"notes": ["In 10²¹ V/m², Vzz comes out as +2.97 (asymmetry 0.21) at Er. That isn't given as a value, since the 4f electrons are frozen as a round shell, which leaves out their own gradient.", "By Löwdin's projections, Cl1's p orbital along the axis of Vzz holds 1.86 electrons, and the two across it 1.78 each on average; Cl2's p orbital along the axis of Vzz holds 1.86 electrons, and the two across it 1.78 each on average. These counts move charge from anions to cations, so they compare only between sites with like neighbours, and to about 0.03 electron. In our tests an imbalance of under 0.2 electron followed the gradient poorly.", "The remaining notes are on the crystal's structure and ground state.", "The crystal lies 12 meV per atom above another structure of this formula, one built by analogy with a form of DyCl₃, in space group Cmcm."]}, "run_times": {"this_property": ["Our DFT code, r²SCAN+rVV10 single point with electric field gradients (8 atoms, 180 k-points): 14 s on 4 vCPUs (AMD EPYC).", "Our DFT code, r²SCAN+rVV10 single point (8 atoms, 180 k-points): 20 s on 4 vCPUs (AMD EPYC).", "Together these used 2.3 vCPU-minutes."]}}